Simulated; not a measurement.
{"formula": "Zr2CuIn", "space_group": "P4/mmm", "property": "relaxed structure and formation energy", "method": {"name": "r²SCAN", "program": "dft", "known_error": "On alloys and other crystals with few anions or none in our tests, it missed measured formation enthalpies by 0.05 eV per atom and volumes by 1.5% on average. Its competing phases and elements may have used any of our builds. Put on one zero, their energies agreed within 0.13 meV per atom in nine of ten, but about one magnetic run in fifty ended in another state."}, "notes": ["A learned potential took the relaxation's first steps, and DFT finished it. No distortion of lower symmetry was looked for, except any that an order of spins or orbitals brings, so the crystal may be unstable against one.", "The hull is built from a list of measured and predicted phases of these elements, in the same method. Most of those were relaxed by a learned potential and then loosely by DFT, which in a few left the potential's cell as it was.", "In our tests the cohesive energies of 22 transition metals missed by 0.4 eV per atom on average, and a compound carries its elements' errors in proportion.", "The states at the Fermi level are averaged over about 0.1 eV.", "The formation energy is relative to ω-Zr (lower in r²SCAN than its usual form), fcc Cu and tetragonal In.", "Our list of phases has no other structure of this formula, so none was compared."], "values": {"formation_energy_eV_per_atom": -0.26, "energy_above_hull_meV_per_atom": 86, "cohesive_energy_eV_per_atom": 4.68, "band_gap_eV": 0.0, "states_at_fermi_level_per_eV_per_atom": 0.58, "unenhanced_sommerfeld_coefficient_mJ_per_K2_per_mol_of_atoms": 1.38, "density_g_per_cm3": 7.69, "volume_Å3_per_atom": 19.48, "magnetic_order": "none", "dimensions_of_bonding": 3, "is_polar": false, "nearest_neighbours_Å": {"Zr–Cu": 2.84, "In–In": 3.12}, "neighbours": {"Zr": "4 Cu at 2.84 Å, 5 Zr (4 at 3.12 and 1 at 3.56 Å) and 4 In at 3.13 Å", "Cu": "8 Zr at 2.84 Å and 4 Cu at 3.12 Å [cuboctahedron]", "In": "4 In at 3.12 Å and 8 Zr at 3.13 Å [cuboctahedron]"}, "shortest_distances_of_other_pairs_Å": {"Cu–In": 4.0}, "lowest_mixture_of_other_formulas": [{"formula": "Zr2Cu2In", "space_group": "P4_2/mnm", "share_of_atoms": 0.625, "formation_energy_eV_per_atom": -0.344, "structure_is_from": "OQMD"}, {"formula": "Zr5In3", "space_group": "I4/mcm", "share_of_atoms": 0.25, "formation_energy_eV_per_atom": -0.375, "structure_is_by_analogy": true}, {"formula": "Zr3In", "space_group": "Pm-3m", "share_of_atoms": 0.125, "formation_energy_eV_per_atom": -0.298, "structure_is_from": "the Materials Project"}], "energy_above_that_mixture_meV_per_atom": 86}, "structure": {"cell": {"a": 3.123, "c": 7.991}, "sites": [["Zr", "2g", 0, 0, 0.2225], ["Cu", "1c", 0.5, 0.5, 0], ["In", "1d", 0.5, 0.5, 0.5]], "relaxed_in": "r²SCAN", "before_relaxation": {"source": "a calculated one from the Alexandria database", "space_group": "P4/mmm", "cell": {"a": 3.158, "c": 7.959}, "sites": [["Zr", "2g", 0, 0, 0.223], ["Cu", "1c", 0.5, 0.5, 0], ["In", "1d", 0.5, 0.5, 0.5]]}}, "notes_on_the_results": {"notes": ["No lower state came from starting with parallel or opposed spins."]}, "run_times": {"relaxation_and_ground_state": ["The learned potential PET-MAD, first guess at the structure, which DFT may not use (4 atoms): 13 s on 4 vCPUs (AMD EPYC).", "r²SCAN single point, 11 runs: from 4 s (4 atoms, 384 k-points, light settings) to 35 s (8 atoms, 256 k-points, spin-polarised, light settings) on 4 vCPUs (Intel Xeon), summing to 2.6 min.", "r²SCAN relaxation (4 atoms, 486 k-points, 6 steps): 14 s on 4 vCPUs (Intel Xeon).", "r²SCAN relaxation (4 atoms, 2,700 k-points, 4 steps): 8 s on 16 vCPUs (AMD EPYC).", "r²SCAN single point with band energies (4 atoms, 588 k-points, bands at 270 k-points): 27 s on 4 vCPUs (Intel Xeon).", "Together these used 16 vCPU-minutes."]}}